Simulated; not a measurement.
{"formula": "Ni2TiIn", "space_group": "Fm-3m", "property": "relaxed structure and ground state", "method": {"name": "r²SCAN", "program": "ABINIT 10.8.3", "in_general": "The crystal is relaxed with density functional theory in ABINIT, a plane-wave PAW code, using r²SCAN, a meta-GGA functional, with spin. DFT starts from a learned potential's guess (PET-MAD or PET-OMat) where that lies near the starting structure, and from the starting structure too where the guess goes far. A few collinear magnetic orders are tried wherever a moment survives, and the relaxation keeps the starting symmetry unless such an order lowers it. All this is at 0 K, for perfectly ordered crystals, without zero-point energy, spin–orbit coupling, a Hubbard U or long-range dispersion forces. ABINIT's PAW files are the JTH set, which was made with PBE."}, "structure": {"cell": {"a": 6.076}, "sites": [["Ni", "8c", 0.25, 0.25, 0.25], ["Ti", "4a", 0, 0, 0], ["In", "4b", 0.5, 0.5, 0.5]], "relaxed_in": "r²SCAN", "starting_structure": "a calculated one from the Materials Project", "before_relaxation": {"space_group": "Fm-3m", "cell": {"a": 6.126}, "sites": [["Ni", "8c", 0.25, 0.25, 0.25], ["Ti", "4a", 0, 0, 0], ["In", "4b", 0.5, 0.5, 0.5]]}}, "values": {"volume_Å3_per_atom": 14.02, "density_g_per_cm3": 8.29, "formation_energy_eV_per_atom": -0.371, "band_gap_eV": 0.0, "magnetic_order": "none"}, "notes_on_the_results": {"notes": ["Relaxed Ni₂TiIn: space group Fm-3m, 4 atoms in the primitive cell, 14.02 Å³ per atom, 8.29 g/cm³", "Neighbours: Ni has 4 In at 2.63 Å, 4 Ti at 2.63 Å and 6 Ni at 3.04 Å. Ti has 8 Ni at 2.63 Å and 6 In at 3.04 Å. In has 8 Ni at 2.63 Å and 6 Ti at 3.04 Å.", "Formation energy: −0.371 eV per atom, from ferromagnetic fcc Ni (space group Fm-3m), ω-Ti (space group P6/mmm, lower in r²SCAN than its usual form) and fcc In (space group Fm-3m).", "Magnetism: no moments. No lower state came from starting with parallel or opposed spins. The first, coarse run had moments, which died in the relaxation.", "Band gap (r²SCAN): none, so it is a metal. The density of states at the Fermi level, averaged over about 0.1 eV, is 0.87 per eV per atom."]}, "run_times": {"this_calculation": ["ABINIT, r²SCAN single point, 11 runs (light settings): from 59 s (4 atoms, 8×8×8 k-mesh) to 28 min (8 atoms, 256 k-points, spin-polarised) on 16 vCPUs (AMD EPYC), summing to 83 min.", "The learned potential PET-OMat, finite-difference Hessian to precondition DFT's relaxation, 3 runs (4 atoms): 8 to 10 s each on 4 vCPUs (Intel Xeon), summing to 27 s.", "ABINIT, r²SCAN relaxation, 3 runs (4 atoms, 2 steps): from 5.1 min (7×7×7 k-mesh, spin-polarised) to 9.0 min (2,000 k-points) on 16 vCPUs (AMD EPYC), summing to 20 min.", "ABINIT, r²SCAN single point with band energies (4 atoms, 9×9×9 k-mesh, bands at 72 k-points): 8.2 min on 16 vCPUs (AMD EPYC).", "Together these used 29 vCPU-hours."]}}